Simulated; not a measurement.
{"formula": "CoNi2", "space_group": "Immm", "property": "surface energy and work function", "of": {"face": "(0 1 1)", "termination": "half a plane of Co, with Ni at 1.06 Å beneath it as cut"}, "method": {"name": "r²SCAN on a slab", "program": "dft", "known_error": "In our r²SCAN tests on four faces of Fe and Ni, work functions were 0.25 to 1.0 eV too low, and Fe's mean surface energy matched measurement; other magnets' are untested."}, "notes": ["The slab was started in the crystal's magnetic order, and no other was tried at the face.", "The surface stress is rough: in our test on one face of a metal, it went from 0.8 to 1.9 N/m with the mesh and the thickness.", "The moments are sizes, for each element's outermost atoms, however deep those lie. Each is within a sphere whose radius is about 0.4 of its atom's shortest bond, so a change in that bond at the face changes the value by that alone.", "The cut leaves half of one plane on each side, and a face that ends in a whole plane can have very different values.", "The cut breaks 50.2 Co–Ni (2.46 to 2.47 Å) and 20.1 Ni–Ni (2.48 Å) bonds per nm², for the two new faces together.", "The slab is bare and stoichiometric. A learned potential (PET-OMat) chose its cut and starting positions, from which r²SCAN relaxed it. A reconstruction may have been missed, and no other thickness was tried.", "The remaining notes are on the crystal's structure and ground state.", "r²SCAN puts the magnetic metals Cr, Fe and Co too low in energy beside many of their compounds, so one that has been made can seem unstable, most of all where that element is among its competing phases.", "r²SCAN can give a metal moments that are too large, or that the real one lacks, and can choose the wrong order."], "structure": {"cell": {"a": 2.444, "b": 3.525, "c": 7.354}, "sites": [["Co", "2a", 0, 0, 0], ["Ni", "4i", 0, 0, 0.334]], "relaxed_in": "r²SCAN", "starting_structure": "a calculated one from the Alexandria database", "slab": {"atoms": 24, "thickness_A": 12.7, "surface_cell": {"a": 2.44, "b": 8.16, "gamma": 90.0}}}, "values": {"surface_energy_J_per_m2": 2.83, "work_function_eV": 4.5, "tensile_surface_stress_averaged_over_directions_N_per_m": 1.3, "outer_atoms_move_out_from_slab_middle_A": {"Co": -0.16}, "moment_within_spheres_of_topmost_atoms_μB": {"Co": 2.1, "Ni": 0.84}, "their_moment_within_spheres_in_the_crystal_μB": {"Co": 2.03, "Ni": 0.75}}, "ground_state": {"method": "r²SCAN", "program": "dft", "energy_above_hull_meV_per_atom": 6, "magnetic_order": "ferromagnetic"}, "notes_on_the_results": {"notes": ["Another cut of this face gives 2.73 J/m²."]}, "run_times": {"this_property": ["The learned potential PET-OMat, first guess at the structure, which DFT may not use (3 atoms): 10 s on 4 vCPUs (Intel Xeon).", "The learned potential PET-OMat, screening and relaxations of candidate slabs, 4 runs (at most 96 atoms): from 15 s (1 face) to 60 s (13 faces) on 16 vCPUs (AMD EPYC), summing to 2.1 min.", "r²SCAN relaxation in a fixed cell, 2 runs (spin-polarised, cell with vacuum, 4 steps): 88 s (12 atoms, 165 k-points) and 4.5 min (18 atoms, 90 k-points) on 4 vCPUs.", "r²SCAN relaxation in a fixed cell, 2 runs (spin-polarised, cell with vacuum, 4 steps): 25 s (12 atoms, 135 k-points) and 68 s (24 atoms, 75 k-points) on 16 vCPUs.", "r²SCAN single point, 4 runs (spin-polarised): from 89 s (3 atoms, 6,279 k-points) to 3.2 min (12 atoms, 368 k-points, cell with vacuum) on 4 vCPUs, summing to 9.4 min.", "r²SCAN single point, 3 runs (spin-polarised): from 20 s (6 atoms, 3,381 k-points) to 3.1 min (24 atoms, 161 k-points, cell with vacuum) on 16 vCPUs, summing to 3.9 min.", "r²SCAN single point (3 atoms, 6,831 k-points, spin-polarised): 84 s on 4 vCPUs (Intel Xeon 6975P-C).", "Together these used 3.2 vCPU-hours.", "These runs were for 4 cuts of its faces together."]}}